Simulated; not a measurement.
{"formula": "Sr3RuO6", "space_group": "R-3", "property": "Bader charges", "method": {"name": "r²SCAN, with Bader's analysis of the density", "program": "our DFT code", "known_error": "In our tests on over 100 crystals, our DFT code's and VASP's mean charges of an element differed by 0.01 e in the median, and by about 0.3 e at most, in perchlorates, where our DFT code's match a calculation with all the electrons."}, "notes": ["Sites are numbered by element in the order of the structure's list, and are given only where an element's atoms differ by 0.05 e or more.", "A Bader charge is not an oxidation state: in a salt it's usually smaller, and in an alloy it also counts how the atoms share the space.", "Our own script averages the atoms' charges, and gives any maximum of the density on a bond between two like atoms of a non-metal or metalloid to those atoms.", "Electrons between the atoms, as in an electride, count as an atom's unless the density has a maximum there.", "The remaining notes are on the crystal's structure and ground state.", "Without a U, r²SCAN can turn an insulating oxide or halide with moments into a metal.", "r²SCAN can give a metal moments that are too large, or that the real one lacks, and can choose the wrong order."], "caution": "The crystal's structure or ground state is in some doubt; see the notes after the results.", "values": {"mean_charges_e": {"Sr": 1.61, "Ru": 2.26, "O": -1.18}, "charges_of_unlike_sites_e": {"Ru1": 2.23, "Ru2": 2.29}, "mean_basin_volumes_Å3": {"Sr": 17.4, "Ru": 9.5, "O": 16.0}}, "structure": {"cell": {"a": 9.814, "c": 11.336}, "sites": [["Sr", "18f", 0.0414, 0.2696, 0.2021], ["Ru", "3a", 0, 0, 0], ["Ru", "3b", 0, 0, 0.5], ["O", "18f", 0.0256, 0.1755, 0.4061], ["O", "18f", 0.0266, 0.1728, 0.9018]], "relaxed_in": "r²SCAN", "starting_structure": "a calculated one from the Alexandria database"}, "ground_state": {"method": "r²SCAN", "program": "our DFT code", "energy_above_hull_meV_per_atom": 49, "magnetic_order": "ferromagnetic"}, "notes_on_the_results": {"notes": ["The remaining notes are on the crystal's structure and ground state.", "The crystal lies 49 meV per atom above another structure of this formula, one built by analogy with a form of Sr₃WO₆, in space group P1.", "The Ru ions lie on a symmetry axis and, by a rough count from the net moment, may have their d level partly filled. Uniform strains that split it led to no clearly lower state, but no run started from a Jahn–Teller distortion that alternates from ion to ion. So r²SCAN could have missed a gap that needs such a distortion, or an order of the orbitals or charges.", "The ground state leaves out spin–orbit coupling, which is strong on Ru, and can change or remove the moments, and with them the order and any gap."]}, "run_times": {"this_property": ["Our DFT code, r²SCAN single point with Bader charges (20 atoms, 8×8×8 k-mesh, spin-polarised): 49 s on 16 vCPUs (AMD EPYC)."]}}